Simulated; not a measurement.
{"series": "MoO2F2* + Si* → MoO2F* + SiF* on Mo(110)", "what_changes": "the layer that covers the face", "about": "These values are gathered from the members' own records, and the series may have further members that aren't given here. A pair of members is compared in the methods that have both. The methods disagree on it if two put it in opposite orders, each by more than any stated margin, and it's otherwise too close to tell if one is within that margin. Signs are counted likewise. A percentage is null where the mean size is within the margin. Agreement between methods doesn't show that they're right.", "quantities": [{"quantity": "the top above the reactants, in eV", "methods_and_checks": ["Plane-wave PAW DFT. rev-vdW-DF2 made the structures and vibrations, from starts that learned potentials proposed, and r²SCAN+rVV10, optB88-vdW and RPBE are single points on those structures. optB88-vdW is close kin to rev-vdW-DF2, so their agreement shows little. RPBE has no dispersion, so it binds large fragments too weakly, to the slab and to each other. A star marks what is adsorbed. Energies are electronic, with no zero-point energy unless they say so. PET-MAD ran with D3 dispersion. A covered cell keeps its whole layer, and no barrier to getting through that is counted. Against 15 barriers of small molecules on Ru, Rh, Ir and NiAl, derived from measurements (three are those of functionals that match molecular beams, one of them RPBE), the mean absolute error was 0.41 eV (46% of the mean size) in rev-vdW-DF2, 0.50 (55%) in r²SCAN+rVV10, 0.35 (39%) in optB88-vdW and 0.16 (18%) in RPBE. On average rev-vdW-DF2 put the 7 from the gas 0.56 eV (77%) too low, the 5 splittings on the surface 0.29 eV (31%) too low and the 3 recombinations 0.28 eV (22%) too high. In rev-vdW-DF2, 29 differences between them of over 0.2 eV (0.87 on average) were 58% off, and 86% had the right sign. So rev-vdW-DF2 missed our pass mark (0.2 eV and 25%, with differences under 50% off and 85% right in sign). RPBE met it. Trends between faces are barely tested. No measured case had a halogen, a precursor or a large ligand, or was on Mo or a silicide. That check is of clean faces. Among spectators only two values were checked, water's binding among O on Ru and CO's barrier to burning among O on Rh (with 0.44 of a layer, against the measured 0.5), and the mean absolute error was 0.18 eV (20% of the mean size) in rev-vdW-DF2, 0.33 (37%) in r²SCAN+rVV10, 0.18 (21%) in optB88-vdW and 0.27 (30%) in RPBE. These are too few for a pass."], "members": [{"member": "none", "rev-vdW-DF2": 0.41, "r²SCAN+rVV10": 0.49, "optB88-vdW": 0.44, "RPBE": 0.48}, {"member": "Si*, 12 in the cell, or 10.7 a nm²", "note": "Its own record lists doubts.", "rev-vdW-DF2": 0.49, "r²SCAN+rVV10": 0.44, "optB88-vdW": 0.49, "RPBE": 0.57}], "agreement": {"margin": 0.05, "all methods but RPBE": {"on_each_member's_sign": {"agree": 2, "disagree": 0}, "on_each_pair's_order": {"agree": 0, "disagree": 0, "too_close_to_tell": 1}}, "all methods": {"on_each_member's_sign": {"agree": 2, "disagree": 0}, "on_each_pair's_order": {"agree": 0, "disagree": 0, "too_close_to_tell": 1}}, "r²SCAN+rVV10 against rev-vdW-DF2": {"on_each_member's_sign": {"agree": 2, "disagree": 0}, "on_each_pair's_order": {"agree": 0, "disagree": 0, "too_close_to_tell": 1}, "mean_difference": 0.015, "mean_absolute_difference_as_percent_of_the_mean_size": 14.4, "mean_absolute_difference_in_changes_between_members_as_percent_of_their_mean_size": 162.5}, "optB88-vdW against rev-vdW-DF2": {"on_each_member's_sign": {"agree": 2, "disagree": 0}, "on_each_pair's_order": {"agree": 0, "disagree": 0, "too_close_to_tell": 1}, "mean_difference": 0.015, "mean_absolute_difference_as_percent_of_the_mean_size": 3.3, "mean_absolute_difference_in_changes_between_members_as_percent_of_their_mean_size": 37.5}, "RPBE against rev-vdW-DF2": {"on_each_member's_sign": {"agree": 2, "disagree": 0}, "on_each_pair's_order": {"agree": 1, "disagree": 0}, "mean_difference": 0.075, "mean_absolute_difference_as_percent_of_the_mean_size": 16.7, "mean_absolute_difference_in_changes_between_members_as_percent_of_their_mean_size": 12.5}}}]}